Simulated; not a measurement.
{"property": "hyperfine couplings of a paramagnetic defect, as ESR and ENDOR would see them", "host": "polar orthorhombic HfO₂", "formula": "HfO2", "defect": "N on a site of O next to Sc on a site of Hf", "symbol": "N_O–Sc_Hf", "charge": 1, "spin_S": "1/2", "lies_on": "site 1 of O's 2 kinds (3 Hf at a mean 2.10 Å in the crystal)", "method": "Every coupling is calculated by DFT, and not measured, in the plane-wave PAW program VASP 6.6.1 (a patched build), with the tensors as in Szász, Hornos, Marsman and Gali (Phys. Rev. B 88, 075202). Each is under its method's name: the screened hybrid HSE06; DD-PBE0, an unscreened hybrid with a share of 1/ε∞ = 0.212 of exact exchange (with ε∞ from r²SCAN in our DFT code); the meta-GGA r²SCAN; or the GGA PBEsol. With less exact exchange a trapped carrier tends to spread further. The cell has 144 sites, on r²SCAN's lattice from our DFT code, with the Γ point alone, a cutoff of 400 eV and the PAW files Hf_sv, N, O and Sc_sv. The starting structure and the spin came from an earlier search over sites, shapes and spins, in r²SCAN and HSE06 in our DFT code. HSE06 relaxed it at that spin, aiming at forces under 0.05 eV/Å. Each method was then made self-consistent at that one structure and spin, from HSE06's orbitals. The contact term includes VASP's perturbative term for the core's polarisation at N, O and Sc, which VASP finds with a GGA's potential in every method. It leaves out the frozen core's polarisation at Hf. No quadrupole coupling is given for Hf, as the field gradient there depends too much on the PAW file or on spin–orbit coupling. The calculation is scalar-relativistic, with no spin–orbit coupling, and so has no g shift and no orbital term. It has no vibrations either. Nuclear spins, moments and abundances are from EasySpin's table, after Stone (IAEA INDC(NDS)-0658 and 0650).", "lab_check": "For nuclei other than transition-metal guests' own, the method passed its check against 73 measured couplings of 45 centres: HSE06's median error in a coupling's size was 7%, with 65 within 30%. DD-PBE0's was 7%, r²SCAN's 10% and PBEsol's 19%. HSE06's median error in 16 measured quadrupole couplings' sizes was 8%, and 58 of 71 centres had the point group of their source's model. Signs weren't checked, and many of the measured values were read from abstracts or from others' tables. Another 8 measured centres have no finished calculation.", "known_error": "In tests in HSE06 on a few centres, the largest coupling of the atom with the most spin changed by up to 7% in a cell twice as large (5 centres, in SiC, AlN, Si₃N₄ and HfO₂), by up to 3% with a higher cutoff and finer grids (9 centres), and by under 1% when relaxed further (10). In the first two of those tests, weaker couplings changed by up to 11% and 6%. All of those were at the Γ point. For five more centres in smaller cells of InGaZnO₄, In₂O₃ and ZnO, three of them at a mean-value point, the higher cutoff and finer grids changed none by over 4%. In narrower gaps the spin reaches further, and the errors are larger: for Se⁺ in Si, in PBEsol, 512 sites on a mesh changed the nearest Si's coupling by about 20%, and a weaker one by over a factor of two. Each PAW file was tested on a few small radicals or free ions, against all-electron X2C in PySCF in the same functional, with the coupling's operator by our own code. Each isotope below has VASP's error in a for the worst test with s-like spin, and for the worst with pure p or d spin, whose a comes from polarisation alone, where there was such a test. Those errors are percentages of the all-electron HSE06 value, and a positive one lies on the side away from zero. With p or d spin, much of r²SCAN's and PBEsol's difference from HSE06 in a is this error in the core's treatment, so b and the atoms' spins compare the functionals more fairly. The field gradients weren't tested in that way. Quadrupole couplings of B, Zn, Ga, Ge and In may be somewhat off. Searching 61 defects again, with three times the random moves, found a lower state at 7 of their 183 stable charges (4%).", "definitions": "Couplings are for H = S·A·I, with the state's whole spin S, and include the sign of the isotope's magnetic moment. The isotropic part a is the contact term. The axial part b is half of the dipolar principal value of largest size, so an axial tensor has a + 2b along its axis and a − b across it. At g = 2, 28.0 MHz splits a line by 1 mT. Vzz is the electric field gradient's principal value of largest size, and η is |Vxx − Vyy|/|Vzz|. In the methods other than HSE06, b and Vzz are from the principal values whose axes lie nearest to HSE06's. An atom's spin is the net spin, in electrons, of all the space that is nearer to it than to any other atom, so a vacancy's is shared among its neighbours. The parts by angular momentum are those within its PAW sphere, which misses much of a diffuse orbital and can take in some of a neighbour's. Places are in Å from the defect's middle. They and the axes are in the Cartesian frame of the primitive cell below. A small v is a vacancy.", "notes": ["In the search for starts this host's cell held electrons even around isovalent Zr, so a weakly held electron may be partly the host's own."], "structure_in_HSE06": {"in_words": "One Sc lies 0.33 Å from a 7-fold site of Hf, with 6 O at 1.99 to 2.27 Å and 1 N at 2.08 Å. One N lies 0.96 Å from a 3-fold site of O, with 1 O at 1.39 Å, 1 Sc at 2.08 Å and 1 Hf at 2.19 Å. Those two atoms are 2.08 Å apart.", "atoms_as_element_x_y_z_spin": ["Sc -0.04 -0.89 0.54 0.00", "N 0.04 0.89 -0.54 0.78", "O 1.39 0.59 -0.41 0.12", "O -1.45 -1.68 1.70 0.00", "O 1.25 -2.06 1.68 0.00", "O 1.10 -1.98 -0.93 0.00", "O 0.53 0.34 2.26 0.01", "Hf -0.25 2.13 -2.32 -0.01", "O -1.61 -1.63 -0.90 0.01", "O 1.06 3.13 -0.95 0.02", "O 0.59 0.39 -2.99 0.03", "O -1.57 3.20 -0.91 0.01"]}, "spin_on_all_atoms_by_element": {"HSE06": {"Hf": 0.01, "N": 0.78, "O": 0.21, "Sc": 0.0}, "DD-PBE0": {"Hf": 0.01, "N": 0.77, "O": 0.22, "Sc": 0.0}, "r²SCAN": {"Hf": 0.01, "N": 0.76, "O": 0.23, "Sc": 0.0}, "PBEsol": {"Hf": 0.02, "N": 0.71, "O": 0.27, "Sc": 0.01}}, "isotopes": {"¹⁴N": {"I": "1", "γ/2π_MHz/T": 3.078, "Q_barn": 0.02044, "natural_abundance_percent": 99.632, "tests_on_radicals": {"with s-like spin": {"all_electron_a_in_HSE06_MHz": 127, "VASP's_error_percent": {"HSE06": 2, "r²SCAN": 13, "PBEsol": 5}}, "with pure p spin": {"all_electron_a_in_HSE06_MHz": 26.2, "VASP's_error_percent": {"HSE06": 6, "r²SCAN": 67, "PBEsol": 22}}, "VASP's_error_in_b_in_HSE06_percent": 3}}, "⁴⁵Sc": {"I": "7/2", "γ/2π_MHz/T": 10.359, "Q_barn": -0.22, "natural_abundance_percent": 100.0, "tests_on_radicals": {"with pure d spin": {"all_electron_a_in_HSE06_MHz": -230, "VASP's_error_percent": {"HSE06": 3, "r²SCAN": -24, "PBEsol": 4}}, "with s-like spin": {"all_electron_a_in_HSE06_MHz": 1569, "VASP's_error_percent": {"HSE06": -4, "r²SCAN": 1, "PBEsol": -4}}, "VASP's_error_in_b_in_HSE06_percent": 13}}, "¹⁷O": {"I": "5/2", "γ/2π_MHz/T": -5.774, "Q_barn": -0.0256, "natural_abundance_percent": 0.038, "tests_on_radicals": {"with s-like spin": {"all_electron_a_in_HSE06_MHz": -275, "VASP's_error_percent": {"HSE06": 3, "r²SCAN": 15, "PBEsol": 6}}, "with pure p spin": {"all_electron_a_in_HSE06_MHz": -58.8, "VASP's_error_percent": {"HSE06": 5, "r²SCAN": 69, "PBEsol": 19}}, "VASP's_error_in_b_in_HSE06_percent": 2}}, "¹⁷⁷Hf": {"I": "7/2", "γ/2π_MHz/T": 1.728, "Q_barn": 3.37, "natural_abundance_percent": 18.6, "tests_on_radicals": {"with pure d spin": "none", "with s-like spin": {"all_electron_a_in_HSE06_MHz": 511, "VASP's_error_percent": {"HSE06": 10, "r²SCAN": 10, "PBEsol": 12}}, "VASP's_error_in_b_in_HSE06_percent": -7}}}, "about_the_shells": "No symmetry was imposed on the runs. The approximate point group has those of the crystal's operations that keep the nearby atoms within 0.07 Å (0.2 Å in a flexible network, if its bonds match), and the main spins and their couplings within 15%, in HSE06 or on a mesh if one was run. Spins and tensors are averaged over it, since the supercell and its k-point often have less symmetry than the defect. Where they split like nuclei by more than that, the group found is too low. A shell is the nuclei of one element that lie about as far from the defect's middle and whose principal values match within about 5% of the largest, by symmetry or by chance. Its values are their mean, and its place, neighbours and axis are those of one of them. Only the defect's own atoms, those with the most spin and the most strongly coupled are given, and none that lies nearly as close to the defect's image in the next cell. The values are for one frozen structure, whose spin can be gathered on fewer atoms than ESR finds. A real centre that hops or tunnels between like distortions shows their average, and one on another of the host's sites may differ.", "approximate_point_group": "C1", "shells": [{"nucleus": "¹⁴N", "count": 1, "role": "the defect's own and the one with the most spin in HSE06", "place_Å": "0.04 0.89 -0.54", "neighbours": "1 O at 1.39 Å, 1 Sc at 2.08 Å and 1 Hf at 2.19 Å", "spin_on_each_atom": {"HSE06": 0.78, "DD-PBE0": 0.772, "r²SCAN": 0.764, "PBEsol": 0.706}, "spin_in_its_sphere_in_HSE06": {"s": 0.02, "p": 0.519}, "isotropic_a_MHz": {"HSE06": 29.5, "DD-PBE0": 27.6, "r²SCAN": 54.4, "PBEsol": 18.9}, "core's_part_of_a_in_HSE06_MHz": -39.9, "axial_b_MHz": {"HSE06": 40.0, "DD-PBE0": 39.7, "r²SCAN": 40.2, "PBEsol": 35.7}, "principal_values_in_HSE06_MHz": [109, -11.7, -9.3], "axis_of_b_in_HSE06": "0.07 0.72 0.69", "quadrupole_coupling_eQVzz/h_MHz": {"HSE06": -7.39, "DD-PBE0": -7.35, "r²SCAN": -7.34, "PBEsol": -6.82}, "η_in_HSE06": 0.49}, {"nucleus": "⁴⁵Sc", "count": 1, "role": "the defect's own", "place_Å": "-0.04 -0.89 0.54", "from_the_nearest_atom_with_the_most_spin_Å": 2.08, "neighbours": "6 O at 1.99 to 2.27 Å and 1 N at 2.08 Å", "spin_on_each_atom": {"HSE06": 0.001, "DD-PBE0": 0.002, "r²SCAN": 0.0, "PBEsol": 0.005}, "spin_in_its_sphere_in_HSE06": {"s": -0.001, "d": -0.001}, "isotropic_a_MHz": {"HSE06": -8.28, "DD-PBE0": -7.94, "r²SCAN": -10.6, "PBEsol": -7.3}, "core's_part_of_a_in_HSE06_MHz": 0.35, "axial_b_MHz": {"HSE06": 3.38, "DD-PBE0": 3.42, "r²SCAN": 3.66, "PBEsol": 3.72}, "principal_values_in_HSE06_MHz": [-12.6, -10.7, -1.52], "axis_of_b_in_HSE06": "-0.07 -0.42 0.90", "quadrupole_coupling_eQVzz/h_MHz": {"HSE06": 24.7, "DD-PBE0": 24.8, "r²SCAN": 25.1, "PBEsol": 24.6}, "η_in_HSE06": 0.39}, {"nucleus": "¹⁷O", "count": 1, "place_Å": "1.39 0.59 -0.41", "from_the_nearest_atom_with_the_most_spin_Å": 1.39, "neighbours": "1 N at 1.39 Å, 2 Hf at 2.20 to 2.41 Å and 1 Sc at 2.27 Å", "spin_on_each_atom": {"HSE06": 0.121, "DD-PBE0": 0.123, "r²SCAN": 0.123, "PBEsol": 0.137}, "spin_in_its_sphere_in_HSE06": {"s": 0.002, "p": 0.088}, "isotropic_a_MHz": {"HSE06": -11.6, "DD-PBE0": -10.6, "r²SCAN": -22.6, "PBEsol": -4.36}, "core's_part_of_a_in_HSE06_MHz": 16.4, "axial_b_MHz": {"HSE06": -22.4, "DD-PBE0": -22.6, "r²SCAN": -21.7, "PBEsol": -23.3}, "principal_values_in_HSE06_MHz": [-56.4, 12.6, 8.96], "axis_of_b_in_HSE06": "0.08 0.70 0.71", "quadrupole_coupling_eQVzz/h_MHz": {"HSE06": -11.3, "DD-PBE0": -11.2, "r²SCAN": -11.3, "PBEsol": -10.4}, "η_in_HSE06": 0.49}, {"nucleus": "¹⁷⁷Hf", "count": 1, "place_Å": "2.67 2.19 0.39", "from_the_nearest_atom_with_the_most_spin_Å": 3.08, "neighbours": "7 O at 2.09 to 2.29 Å", "spin_on_each_atom": {"HSE06": 0.008, "DD-PBE0": 0.009, "r²SCAN": 0.009, "PBEsol": 0.011}, "spin_in_its_sphere_in_HSE06": {"s": 0.001, "p": 0.001, "d": 0.006}, "isotropic_a_MHz": {"HSE06": 26.1, "DD-PBE0": 26.7, "r²SCAN": 27.5, "PBEsol": 30.0}, "axial_b_MHz": {"HSE06": 2.42, "DD-PBE0": 2.5, "r²SCAN": 2.4, "PBEsol": 3.08}, "principal_values_in_HSE06_MHz": [30.9, 23.7, 23.6], "axis_of_b_in_HSE06": "0.62 0.74 0.25"}, {"nucleus": "¹⁷⁷Hf", "count": 1, "place_Å": "2.27 -0.68 -2.26", "from_the_nearest_atom_with_the_most_spin_Å": 3.22, "neighbours": "7 O at 2.05 to 2.41 Å", "spin_on_each_atom": {"HSE06": 0.008, "DD-PBE0": 0.008, "r²SCAN": 0.009, "PBEsol": 0.01}, "spin_in_its_sphere_in_HSE06": {"p": 0.001, "d": 0.005}, "isotropic_a_MHz": {"HSE06": 18.8, "DD-PBE0": 19.2, "r²SCAN": 19.7, "PBEsol": 21.7}, "axial_b_MHz": {"HSE06": 1.92, "DD-PBE0": 1.98, "r²SCAN": 1.92, "PBEsol": 2.39}, "principal_values_in_HSE06_MHz": [22.7, 17.0, 16.8], "axis_of_b_in_HSE06": "-0.36 0.47 0.81"}, {"nucleus": "¹⁷O", "count": 1, "place_Å": "0.59 0.39 -2.99", "from_the_nearest_atom_with_the_most_spin_Å": 2.56, "neighbours": "3 Hf at 2.04 to 2.13 Å", "spin_on_each_atom": {"HSE06": 0.03, "DD-PBE0": 0.031, "r²SCAN": 0.034, "PBEsol": 0.042}, "spin_in_its_sphere_in_HSE06": {"s": 0.001, "p": 0.025}, "isotropic_a_MHz": {"HSE06": -9.62, "DD-PBE0": -9.38, "r²SCAN": -11.5, "PBEsol": -8.33}, "core's_part_of_a_in_HSE06_MHz": 4.06, "axial_b_MHz": {"HSE06": -5.15, "DD-PBE0": -5.28, "r²SCAN": -5.89, "PBEsol": -6.6}, "principal_values_in_HSE06_MHz": [-19.9, -4.64, -4.29], "axis_of_b_in_HSE06": "-0.47 -0.19 0.86", "quadrupole_coupling_eQVzz/h_MHz": {"HSE06": 1.84, "DD-PBE0": 1.78, "r²SCAN": 1.65, "PBEsol": 1.47}, "η_in_HSE06": 0.13}, {"nucleus": "¹⁷⁷Hf", "count": 1, "place_Å": "-0.25 2.13 -2.32", "from_the_nearest_atom_with_the_most_spin_Å": 2.19, "neighbours": "6 O at 2.04 to 2.21 Å and 1 N at 2.19 Å", "spin_on_each_atom": {"HSE06": -0.008, "DD-PBE0": -0.008, "r²SCAN": -0.009, "PBEsol": -0.006}, "spin_in_its_sphere_in_HSE06": {"p": -0.001, "d": -0.009}, "isotropic_a_MHz": {"HSE06": -16.1, "DD-PBE0": -15.5, "r²SCAN": -18.5, "PBEsol": -13.3}, "axial_b_MHz": {"HSE06": -0.34, "DD-PBE0": -0.32, "r²SCAN": -0.42, "PBEsol": -0.17}, "principal_values_in_HSE06_MHz": [-16.8, -15.8, -15.7], "axis_of_b_in_HSE06": "-0.03 -0.52 0.85"}, {"nucleus": "¹⁷O", "count": 1, "place_Å": "1.06 3.13 -0.95", "from_the_nearest_atom_with_the_most_spin_Å": 2.5, "neighbours": "4 Hf at 2.12 to 2.29 Å", "spin_on_each_atom": {"HSE06": 0.015, "DD-PBE0": 0.016, "r²SCAN": 0.017, "PBEsol": 0.02}, "spin_in_its_sphere_in_HSE06": {"s": 0.001, "p": 0.013}, "isotropic_a_MHz": {"HSE06": -6.69, "DD-PBE0": -6.57, "r²SCAN": -7.32, "PBEsol": -5.9}, "core's_part_of_a_in_HSE06_MHz": 2.05, "axial_b_MHz": {"HSE06": -2.94, "DD-PBE0": -3.0, "r²SCAN": -3.34, "PBEsol": -3.52}, "principal_values_in_HSE06_MHz": [-12.6, -3.79, -3.71], "axis_of_b_in_HSE06": "0.51 0.81 -0.29", "quadrupole_coupling_eQVzz/h_MHz": {"HSE06": -1.49, "DD-PBE0": -1.49, "r²SCAN": -1.49, "PBEsol": -1.41}, "η_in_HSE06": 0.71}], "agreement_between_methods": {"about": "Each is against HSE06. The overlap is 1 − Σ|s − s′|/Σ(|s| + |s′|) over all atoms, and is 1 where their spins are the same. The counts and the mean are over the shells above that have a principal value of 5 MHz or more in HSE06, and the mean is of the changes' sizes, in the principal value whose axis lies nearest to that of HSE06's largest. DD-PBE0 has nearly HSE06's share of exact exchange in this host, so their agreement is little test.", "DD-PBE0": {"overlap_of_the_atoms'_spins": 0.99, "shells_with_the_same_sign_of_a": "8 of 8", "same_strongest_shell": true, "mean_change_in_the_largest_principal_value_percent": 2}, "r²SCAN": {"overlap_of_the_atoms'_spins": 0.98, "shells_with_the_same_sign_of_a": "8 of 8", "same_strongest_shell": true, "mean_change_in_the_largest_principal_value_percent": 14}, "PBEsol": {"overlap_of_the_atoms'_spins": 0.93, "shells_with_the_same_sign_of_a": "8 of 8", "same_strongest_shell": true, "mean_change_in_the_largest_principal_value_percent": 12}}, "host_crystal": {"space_group": "Pca2_1", "primitive_cell_Å": ["0.0000 5.0301 0.0000", "0.0000 0.0000 5.0588", "5.2461 0.0000 0.0000"], "supercell_matrix": [[-2, 1, -1], [1, -2, -1], [-1, -2, 1]], "nearest_image_Å": 12.4}, "run_times": ["a rough start in PBEsol or PBEsol+U, an HSE06 relaxation, and the couplings in HSE06 and then in the three other methods, in VASP (144 atoms): 7,893 s on 16 vCPUs (AMD EPYC)."]}